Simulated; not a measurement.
{"material": "amorphous Ta₀.₉Si₀.₁O₂.₄₅ on SiGe", "family": "amorphous insulators on silicon, germanium and other cubic channels", "design": {"channel": "SiGe", "host": "Ta", "guest": "Si", "share": 0.1, "nitrogen": 0}, "what": "one periodic stack of amorphous Ta₀.₉Si₀.₁O₂.₄₅ and SiGe(001), with two interfaces", "formula": "Ta30Ge44O97Si47", "method": "A stack is periodic, with two abrupt interfaces on SiGe(001), and has no native oxide, interlayer, hydrogen or fixed charge. The insulator has just enough extra anions to take the electrons of the faces' cut bonds. The channel is an unstrained, ordered cell of eight atoms, and not a random alloy. The insulator was melted and quenched between the faces by the learned potential PET-MAD, with every mass set to 25 u, under restraints that keep the channel whole, its back bonds free of anions, the anions apart and the film unpolarised. Then r²SCAN relaxed it for up to about eight steps at one k-point, with the channel's inner planes held, and lined up the two sides by the potentials at their atoms. The insulator's edges are medians over 6 cells of the glass alone, which PET-MAD quenched and r²SCAN relaxed. They are from PBE0 with 1/ε∞ of exact exchange, in one snapshot of PET-MAD's zero-point and 300 K vibrations. The channel's edges are HSE06's at r²SCAN's lattice, with the valence edge raised as spin–orbit coupling raises r²SCAN's. The code is our DFT code, but for the channel's lattice and spin–orbit shift and the glass's ε∞, which are VASP's.", "check_against_measurements": {"summary": "This method failed its check, against internal photoemission from one group on 12 channels and photoemission from seven groups on silicon. Between channels, a change in the insulator's conduction edge over the channel's valence edge was 0.68 eV off (root mean square), where 0.5 was allowed and predicting no change gives 0.70. A change of insulator was 0.69 eV off for electrons, against 0.64, and 0.87 for holes, against 0.92. Without silica, both were about twice as far off as predicting no change. Against internal photoemission, the conduction edges of insulators other than silica lay 0.5 eV too low on silicon, on average, and 0.5 eV too high on germanium. Barriers for holes were 0.7 eV too high on average, and Al₂O₃'s and HfO₂'s on silicon 0.9 to 2.3 eV too high. Nine of the alloy channels weren't compared, SiGe among them. The channel's gap, which the barrier for electrons subtracts, is unchecked, as are the density, the permittivity and the bonds.", "properties": {}}, "caveats": ["The potential feels no long-range field, and it sets where the ions near the interface end up, and so the interface's dipole. Melting eight pairs again in r²SCAN moved their mean barriers by up to 0.7 eV, and the standard errors leave that out.", "A stack has a gap if r²SCAN gives it over 0.3 eV at its one k-point. The others are averaged in, and the mean is unsound if they are the majority.", "By our own rule, a cell is partly crystallised if its cations' strongest Bragg peak is over half a perfect crystal's. Glassy ones have 0.15 to 0.4 of it, and some lie between.", "The hybrid's gaps of these glasses can miss those of real films by about 2 eV either way. Silica's is 9.9 eV against a measured 8.9 (Afanas'ev and Stesmans, 2000)."], "this_stack": {"electron_barrier_ev": 1.763, "hole_barrier_ev": 3.146, "r2scan_gap_at_one_k_point_ev": 1.198}, "mean_of_all_stacks": {"electron_barrier_ev": 1.037, "hole_barrier_ev": 3.871, "percent_with_a_gap": 90.0}, "partly_crystallised": false, "strongest_bragg_peak_of_the_cations": 0.271, "mean_atom_of_the_channel_faces": {"bonds_to_insulator_anions": 2.0, "bonds_to_insulator_cations": 0.0, "bonds_along_the_face": 0.0, "share_with_under_four_bonds": 0.0}, "largest_force_left_ev_angstrom": 0.094, "quench_ps": 13.8, "structure_from_learned_potential": {"lattice_angstrom": [[11.106, 0.0, 0.0], [0.0, 11.106, 0.0], [0.0, 0.0, 31.904]], "sites_fractional": [["Si", 0.9815, 0.98, 0.437], ["Ge", 0.2682, 0.2786, 0.4227], ["Si", 0.0262, 0.514, 0.4333], ["Ge", 0.2298, 0.723, 0.4288], ["Si", 0.523, 0.0254, 0.4396], ["Ge", 0.7351, 0.2373, 0.4337], ["Si", 0.4681, 0.4863, 0.4348], ["Ge", 0.7717, 0.7751, 0.4312], ["Si", 0.1191, 0.3847, 0.385], ["Ge", 0.3857, 0.1201, 0.3914], ["Si", 0.1168, 0.8762, 0.3923], ["Ge", 0.3779, 0.6207, 0.3868], ["Si", 0.6192, 0.3834, 0.3944], ["Ge", 0.8828, 0.1239, 0.3925], ["Si", 0.6166, 0.8808, 0.3935], ["Ge", 0.8851, 0.6252, 0.3919], ["Si", 0.0009, 0.2482, 0.3476], ["Ge", 0.2472, 0.9995, 0.3496], ["Si", 0.0036, 0.7507, 0.3475], ["Ge", 0.2485, 0.5025, 0.3439], ["Si", 0.5064, 0.2526, 0.3487], ["Ge", 0.7463, 0.0025, 0.3491], ["Si", 0.5043, 0.7523, 0.3485], ["Ge", 0.7478, 0.5029, 0.3501], ["Si", 0.1223, 0.125, 0.3046], ["Ge", 0.3778, 0.375, 0.3046], ["Si", 0.1223, 0.625, 0.3046], ["Ge", 0.3778, 0.875, 0.3046], ["Si", 0.6223, 0.125, 0.3046], ["Ge", 0.8778, 0.375, 0.3046], ["Si", 0.6223, 0.625, 0.3046], ["Ge", 0.8778, 0.875, 0.3046], ["Si", 0.0027, 0.0, 0.2611], ["Ge", 0.2472, 0.25, 0.2611], ["Si", 0.0027, 0.5, 0.2611], ["Ge", 0.2472, 0.75, 0.2611], ["Si", 0.5027, 0.0, 0.2611], ["Ge", 0.7472, 0.25, 0.2611], ["Si", 0.5027, 0.5, 0.2611], ["Ge", 0.7472, 0.75, 0.2611], ["Si", 0.1223, 0.375, 0.2176], ["Ge", 0.3778, 0.125, 0.2176], ["Si", 0.1223, 0.875, 0.2176], ["Ge", 0.3778, 0.625, 0.2176], ["Si", 0.6223, 0.375, 0.2176], ["Ge", 0.8778, 0.125, 0.2176], ["Si", 0.6223, 0.875, 0.2176], ["Ge", 0.8778, 0.625, 0.2176], ["Si", 0.0027, 0.25, 0.1741], ["Ge", 0.2472, 0.0, 0.1741], ["Si", 0.0027, 0.75, 0.1741], ["Ge", 0.2472, 0.5, 0.1741], ["Si", 0.5027, 0.25, 0.1741], ["Ge", 0.7472, 0.0, 0.1741], ["Si", 0.5027, 0.75, 0.1741], ["Ge", 0.7472, 0.5, 0.1741], ["Si", 0.1223, 0.125, 0.1305], ["Ge", 0.3778, 0.375, 0.1305], ["Si", 0.1223, 0.625, 0.1305], ["Ge", 0.3778, 0.875, 0.1305], ["Si", 0.6223, 0.125, 0.1305], ["Ge", 0.8778, 0.375, 0.1305], ["Si", 0.6223, 0.625, 0.1305], ["Ge", 0.8778, 0.875, 0.1305], ["Si", 0.0049, 0.0015, 0.0867], ["Ge", 0.2443, 0.2546, 0.0851], ["Si", 0.0008, 0.5004, 0.0848], ["Ge", 0.2444, 0.7536, 0.087], ["Si", 0.5008, 0.0063, 0.0865], ["Ge", 0.7466, 0.2523, 0.0853], ["Si", 0.5014, 0.503, 0.0902], ["Ge", 0.7471, 0.7519, 0.0843], ["Si", 0.1135, 0.3755, 0.0388], ["Ge", 0.3926, 0.1441, 0.0429], ["Si", 0.1302, 0.8832, 0.0416], ["Ge", 0.3832, 0.6315, 0.0486], ["Si", 0.6172, 0.3864, 0.0455], ["Ge", 0.8874, 0.1329, 0.0431], ["Si", 0.614, 0.8835, 0.0419], ["Ge", 0.8881, 0.6308, 0.0391], ["Si", 0.0272, 0.2201, 0.9934], ["Ge", 0.2552, 0.0287, 0.0011], ["Si", 0.9872, 0.7865, 0.9974], ["Ge", 0.2652, 0.4997, 0.005], ["Si", 0.48, 0.2996, 0.9973], ["Ge", 0.768, 0.9916, 0.0023], ["Si", 0.5077, 0.7404, 0.0013], ["Ge", 0.7206, 0.5325, 0.0023], ["Ta", 0.0564, 0.882, 0.901], ["O", 0.4739, 0.0183, 0.6682], ["Ta", 0.6295, 0.3941, 0.9109], ["O", 0.6208, 0.6548, 0.9901], ["Ta", 0.3496, 0.5308, 0.6568], ["O", 0.0589, 0.2449, 0.7138], ["O", 0.3392, 0.0032, 0.9546], ["O", 0.4823, 0.5645, 0.4778], ["O", 0.2606, 0.9401, 0.7943], ["O", 0.1136, 0.2914, 0.6365], ["O", 0.4794, 0.5031, 0.6939], ["Ta", 0.3177, 0.7973, 0.7664], ["O", 0.109, 0.759, 0.5537], ["Ta", 0.4045, 0.9979, 0.5415], ["O", 0.7342, 0.454, 0.8671], ["O", 0.1272, 0.6103, 0.4499], ["O", 0.1966, 0.2354, 0.47], ["O", 0.6832, 0.8349, 0.7194], ["Ta", 0.8796, 0.3711, 0.5183], ["O", 0.422, 0.7738, 0.8816], ["O", 0.3869, 0.0301, 0.8594], ["Ta", 0.5291, 0.0965, 0.6224], ["O", 0.6866, 0.0502, 0.778], ["O", 0.3231, 0.7672, 0.4717], ["O", 0.6853, 0.1448, 0.6363], ["O", 0.2423, 0.0594, 0.7182], ["Si", 0.7722, 0.1571, 0.6782], ["O", 0.955, 0.2457, 0.9506], ["O", 0.0256, 0.8754, 0.7009], ["O", 0.3985, 0.5014, 0.799], ["O", 0.8324, 0.8612, 0.7865], ["O", 0.2917, 0.3115, 0.7016], ["O", 0.5226, 0.1772, 0.817], ["O", 0.9814, 0.2333, 0.5276], ["O", 0.2188, 0.8873, 0.8959], ["O", 0.8819, 0.2407, 0.6592], ["O", 0.7565, 0.5031, 0.5123], ["O", 0.5575, 0.7206, 0.5398], ["O", 0.2008, 0.2472, 0.5585], ["Ta", 0.0052, 0.633, 0.5739], ["O", 0.1611, 0.4371, 0.7715], ["O", 0.6775, 0.5523, 0.7524], ["O", 0.3248, 0.4169, 0.6151], ["O", 0.2394, 0.0318, 0.5301], ["Ta", 0.8197, 0.776, 0.8372], ["O", 0.3031, 0.2065, 0.7976], ["O", 0.5092, 0.3535, 0.8676], ["O", 0.3592, 0.3772, 0.9897], ["O", 0.0366, 0.4974, 0.841], ["O", 0.2597, 0.8268, 0.714], ["O", 0.871, 0.6857, 0.7173], ["O", 0.2593, 0.5831, 0.9578], ["Ta", 0.4018, 0.9276, 0.9055], ["O", 0.8181, 0.0284, 0.6935], ["O", 0.5269, 0.3553, 0.768], ["O", 0.6485, 0.7865, 0.8222], ["O", 0.8166, 0.3561, 0.5763], ["Ta", 0.8772, 0.1784, 0.9], ["O", 0.775, 0.2766, 0.4851], ["O", 0.6283, 0.1219, 0.4463], ["O", 0.2239, 0.6771, 0.7916], ["O", 0.4754, 0.9125, 0.776], ["O", 0.9601, 0.4275, 0.4661], ["Ta", 0.159, 0.953, 0.6795], ["Si", 0.0239, 0.209, 0.6658], ["Si", 0.7162, 0.9663, 0.9046], ["O", 0.5, 0.5347, 0.9167], ["O", 0.0435, 0.0382, 0.4776], ["O", 0.7767, 0.0585, 0.8708], ["Ta", 0.841, 0.5266, 0.7219], ["O", 0.4286, 0.77, 0.9593], ["O", 0.9102, 0.5673, 0.6203], ["Ta", 0.3682, 0.156, 0.697], ["O", 0.5717, 0.9582, 0.9095], ["O", 0.2656, 0.1051, 0.6425], ["O", 0.3102, 0.6081, 0.5498], ["O", 0.5463, 0.289, 0.9533], ["O", 0.1402, 0.6176, 0.6133], ["O", 0.4692, 0.9967, 0.4867], ["O", 0.4686, 0.1338, 0.7428], ["O", 0.4537, 0.6898, 0.7531], ["Ta", 0.3739, 0.6379, 0.9166], ["Ta", 0.3843, 0.0604, 0.8005], ["O", 0.7018, 0.2268, 0.7156], ["O", 0.2581, 0.607, 0.8743], ["Ta", 0.2416, 0.7424, 0.5928], ["Ta", 0.4101, 0.6837, 0.5143], ["Ta", 0.7167, 0.652, 0.5331], ["O", 0.2213, 0.5396, 0.6922], ["O", 0.9294, 0.2877, 0.8602], ["Ta", 0.7795, 0.4698, 0.6182], ["O", 0.9923, 0.8109, 0.8539], ["O", 0.8938, 0.4546, 0.7721], ["Ta", 0.8496, 0.8547, 0.6942], ["O", 0.87, 0.8702, 0.9954], ["O", 0.0008, 0.4997, 0.5412], ["O", 0.0455, 0.0685, 0.6573], ["O", 0.3746, 0.3791, 0.4455], ["O", 0.4064, 0.1489, 0.575], ["O", 0.675, 0.566, 0.5894], ["O", 0.7285, 0.4739, 0.9518], ["Ta", 0.1271, 0.1555, 0.5133], ["O", 0.4462, 0.2391, 0.6451], ["O", 0.7335, 0.2574, 0.9102], ["O", 0.7439, 0.4604, 0.6761], ["Ta", 0.1961, 0.5259, 0.8263], ["Ta", 0.5142, 0.5315, 0.7516], ["O", 0.2062, 0.8706, 0.6291], ["Ta", 0.2709, 0.2505, 0.6111], ["Ta", 0.6454, 0.2168, 0.7734], ["O", 0.2669, 0.3819, 0.8471], ["Ta", 0.1381, 0.3979, 0.7176], ["O", 0.1355, 0.1263, 0.9834], ["O", 0.7776, 0.8368, 0.8938], ["O", 0.8421, 0.6162, 0.829], ["O", 0.991, 0.4715, 0.6988], ["O", 0.7566, 0.3013, 0.803], ["O", 0.9993, 0.0381, 0.9036], ["Ta", 0.8684, 0.4352, 0.8307], ["O", 0.3565, 0.8351, 0.5529], ["O", 0.7652, 0.0323, 0.948], ["O", 0.8597, 0.7144, 0.5544], ["O", 0.718, 0.7255, 0.4795], ["Ta", 0.6537, 0.8861, 0.7734], ["O", 0.8771, 0.8856, 0.4494], ["O", 0.0349, 0.779, 0.949], ["O", 0.8343, 0.8201, 0.6416], ["Ta", 0.4139, 0.3343, 0.8208], ["O", 0.5414, 0.9768, 0.5787], ["O", 0.3719, 0.6759, 0.6301]]}, "structure_after_r2scan": {"lattice_angstrom": [[11.106, 0.0, 0.0], [0.0, 11.106, 0.0], [0.0, 0.0, 31.904]], "sites_fractional": [["Si", 0.9836, 0.9759, 0.4333], ["Ge", 0.2696, 0.2749, 0.4266], ["Si", 0.0272, 0.5121, 0.4333], ["Ge", 0.2316, 0.7182, 0.4303], ["Si", 0.5262, 0.0195, 0.4388], ["Ge", 0.7323, 0.232, 0.4322], ["Si", 0.472, 0.4805, 0.4326], ["Ge", 0.7759, 0.7733, 0.4321], ["Si", 0.1218, 0.3786, 0.3873], ["Ge", 0.3829, 0.1174, 0.3933], ["Si", 0.121, 0.8697, 0.3919], ["Ge", 0.3778, 0.619, 0.387], ["Si", 0.6207, 0.3781, 0.3932], ["Ge", 0.8834, 0.1242, 0.392], ["Si", 0.6194, 0.8746, 0.3941], ["Ge", 0.8849, 0.6231, 0.3924], ["Si", 0.0015, 0.2487, 0.3472], ["Ge", 0.2474, 0.998, 0.3493], ["Si", 0.0028, 0.7481, 0.3472], ["Ge", 0.2468, 0.4992, 0.3445], ["Si", 0.5029, 0.2495, 0.3487], ["Ge", 0.7461, 0.0004, 0.3489], ["Si", 0.5035, 0.7512, 0.3482], ["Ge", 0.7481, 0.5014, 0.3493], ["Si", 0.1223, 0.125, 0.3046], ["Ge", 0.3778, 0.375, 0.3046], ["Si", 0.1223, 0.625, 0.3046], ["Ge", 0.3778, 0.875, 0.3046], ["Si", 0.6223, 0.125, 0.3046], ["Ge", 0.8778, 0.375, 0.3046], ["Si", 0.6223, 0.625, 0.3046], ["Ge", 0.8778, 0.875, 0.3046], ["Si", 0.0027, 0.0, 0.2611], ["Ge", 0.2472, 0.25, 0.2611], ["Si", 0.0027, 0.5, 0.2611], ["Ge", 0.2472, 0.75, 0.2611], ["Si", 0.5027, 0.0, 0.2611], ["Ge", 0.7472, 0.25, 0.2611], ["Si", 0.5027, 0.5, 0.2611], ["Ge", 0.7472, 0.75, 0.2611], ["Si", 0.1223, 0.375, 0.2176], ["Ge", 0.3778, 0.125, 0.2176], ["Si", 0.1223, 0.875, 0.2176], ["Ge", 0.3778, 0.625, 0.2176], ["Si", 0.6223, 0.375, 0.2176], ["Ge", 0.8778, 0.125, 0.2176], ["Si", 0.6223, 0.875, 0.2176], ["Ge", 0.8778, 0.625, 0.2176], ["Si", 0.0027, 0.25, 0.1741], ["Ge", 0.2472, 0.0, 0.1741], ["Si", 0.0027, 0.75, 0.1741], ["Ge", 0.2472, 0.5, 0.1741], ["Si", 0.5027, 0.25, 0.1741], ["Ge", 0.7472, 0.0, 0.1741], ["Si", 0.5027, 0.75, 0.1741], ["Ge", 0.7472, 0.5, 0.1741], ["Si", 0.1223, 0.125, 0.1305], ["Ge", 0.3778, 0.375, 0.1305], ["Si", 0.1223, 0.625, 0.1305], ["Ge", 0.3778, 0.875, 0.1305], ["Si", 0.6223, 0.125, 0.1305], ["Ge", 0.8778, 0.375, 0.1305], ["Si", 0.6223, 0.625, 0.1305], ["Ge", 0.8778, 0.875, 0.1305], ["Si", 0.0048, 0.9993, 0.0874], ["Ge", 0.2439, 0.2531, 0.0861], ["Si", 0.0003, 0.4971, 0.0856], ["Ge", 0.2463, 0.7517, 0.0881], ["Si", 0.5007, 0.0037, 0.0875], ["Ge", 0.7471, 0.2514, 0.0865], ["Si", 0.5018, 0.5014, 0.0909], ["Ge", 0.7461, 0.7487, 0.0849], ["Si", 0.1103, 0.3695, 0.0397], ["Ge", 0.3873, 0.136, 0.0445], ["Si", 0.128, 0.8756, 0.0429], ["Ge", 0.3812, 0.6264, 0.0491], ["Si", 0.6145, 0.3797, 0.0468], ["Ge", 0.8834, 0.1286, 0.0444], ["Si", 0.6096, 0.8767, 0.0427], ["Ge", 0.8811, 0.6198, 0.0404], ["Si", 0.0248, 0.2109, 0.9958], ["Ge", 0.2511, 0.0189, 0.0036], ["Si", 0.9814, 0.7752, 0.0025], ["Ge", 0.2628, 0.4912, 0.0078], ["Si", 0.4749, 0.2896, 0.0013], ["Ge", 0.7649, 0.9837, 0.0058], ["Si", 0.5081, 0.73, 0.0021], ["Ge", 0.7158, 0.5207, 0.0028], ["Ta", 0.052, 0.8567, 0.9061], ["O", 0.4672, 0.9725, 0.6705], ["Ta", 0.6199, 0.3671, 0.9138], ["O", 0.6222, 0.6472, 0.9901], ["Ta", 0.3119, 0.5011, 0.6542], ["O", 0.0446, 0.1891, 0.7217], ["O", 0.3402, 0.9867, 0.9587], ["O", 0.4976, 0.5567, 0.4758], ["O", 0.2556, 0.8934, 0.8001], ["O", 0.1082, 0.2486, 0.6478], ["O", 0.4389, 0.4656, 0.6941], ["Ta", 0.3113, 0.7511, 0.7718], ["O", 0.1224, 0.7273, 0.5587], ["Ta", 0.4085, 0.979, 0.5404], ["O", 0.723, 0.4217, 0.8686], ["O", 0.127, 0.6076, 0.4514], ["O", 0.211, 0.2378, 0.4777], ["O", 0.6746, 0.788, 0.7252], ["Ta", 0.8812, 0.3596, 0.5168], ["O", 0.4111, 0.7453, 0.8831], ["O", 0.383, 0.9935, 0.8642], ["Ta", 0.521, 0.059, 0.6265], ["O", 0.682, 0.009, 0.7831], ["O", 0.3255, 0.7545, 0.4746], ["O", 0.6743, 0.1088, 0.6422], ["O", 0.2349, 0.0078, 0.7232], ["Si", 0.7637, 0.115, 0.6832], ["O", 0.9486, 0.2277, 0.9533], ["O", 0.0153, 0.825, 0.705], ["O", 0.3712, 0.4468, 0.7975], ["O", 0.8299, 0.8168, 0.7889], ["O", 0.2798, 0.2566, 0.7121], ["O", 0.5155, 0.1366, 0.8221], ["O", 0.9831, 0.2226, 0.5222], ["O", 0.2154, 0.8569, 0.9057], ["O", 0.8759, 0.1912, 0.6635], ["O", 0.763, 0.4987, 0.5135], ["O", 0.5682, 0.7127, 0.5393], ["O", 0.1728, 0.19, 0.5684], ["Ta", 0.0191, 0.6009, 0.5782], ["O", 0.1389, 0.3919, 0.7751], ["O", 0.6548, 0.4994, 0.7478], ["O", 0.3143, 0.3706, 0.6179], ["O", 0.2493, 0.0131, 0.524], ["Ta", 0.8241, 0.7463, 0.8428], ["O", 0.2953, 0.1582, 0.8018], ["O", 0.4989, 0.3243, 0.8703], ["O", 0.3582, 0.3712, 0.9917], ["O", 0.0304, 0.4599, 0.8457], ["O", 0.2517, 0.7772, 0.7191], ["O", 0.8588, 0.6363, 0.7177], ["O", 0.2516, 0.5747, 0.9604], ["Ta", 0.4002, 0.8961, 0.9119], ["O", 0.806, 0.9844, 0.6987], ["O", 0.5176, 0.3109, 0.7719], ["O", 0.6499, 0.7605, 0.8309], ["O", 0.8161, 0.3396, 0.5748], ["Ta", 0.8699, 0.1503, 0.9045], ["O", 0.7721, 0.2735, 0.4838], ["O", 0.628, 0.1182, 0.4477], ["O", 0.2153, 0.633, 0.796], ["O", 0.4704, 0.8652, 0.782], ["O", 0.9606, 0.4284, 0.4671], ["Ta", 0.151, 0.9018, 0.6848], ["Si", 0.0148, 0.1577, 0.673], ["Si", 0.7153, 0.9379, 0.9084], ["O", 0.4944, 0.5081, 0.9211], ["O", 0.0519, 0.0307, 0.4737], ["O", 0.7716, 0.0302, 0.8739], ["Ta", 0.8222, 0.4797, 0.7229], ["O", 0.4264, 0.7544, 0.9603], ["O", 0.924, 0.5381, 0.6246], ["Ta", 0.3599, 0.1082, 0.7027], ["O", 0.5715, 0.9245, 0.9141], ["O", 0.2573, 0.0589, 0.648], ["O", 0.3326, 0.5883, 0.5508], ["O", 0.5391, 0.2664, 0.9573], ["O", 0.1666, 0.5753, 0.615], ["O", 0.4793, 0.981, 0.4862], ["O", 0.4629, 0.0828, 0.7478], ["O", 0.4465, 0.6417, 0.7602], ["Ta", 0.3671, 0.61, 0.9175], ["Ta", 0.3794, 0.0141, 0.8051], ["O", 0.699, 0.1879, 0.7212], ["O", 0.2606, 0.5591, 0.8757], ["Ta", 0.262, 0.717, 0.5942], ["Ta", 0.4238, 0.6688, 0.5134], ["Ta", 0.7311, 0.6469, 0.5352], ["O", 0.1934, 0.487, 0.694], ["O", 0.9214, 0.2555, 0.8635], ["Ta", 0.7839, 0.452, 0.6174], ["O", 0.9942, 0.7874, 0.8574], ["O", 0.8715, 0.4291, 0.7771], ["Ta", 0.8367, 0.8099, 0.6983], ["O", 0.8689, 0.8642, 0.0017], ["O", 0.0129, 0.4725, 0.544], ["O", 0.0388, 0.0189, 0.6627], ["O", 0.3764, 0.3789, 0.4467], ["O", 0.3961, 0.1166, 0.5793], ["O", 0.687, 0.5599, 0.5908], ["O", 0.7197, 0.4538, 0.9531], ["Ta", 0.1289, 0.1378, 0.5124], ["O", 0.4325, 0.1956, 0.6517], ["O", 0.727, 0.2321, 0.9143], ["O", 0.734, 0.4223, 0.6723], ["Ta", 0.1898, 0.4777, 0.8287], ["Ta", 0.4902, 0.4814, 0.7501], ["O", 0.204, 0.8285, 0.6337], ["Ta", 0.2591, 0.2038, 0.6175], ["Ta", 0.6396, 0.1762, 0.7787], ["O", 0.2547, 0.3328, 0.851], ["Ta", 0.1223, 0.3446, 0.7216], ["O", 0.137, 0.1223, 0.9859], ["O", 0.7843, 0.8109, 0.8999], ["O", 0.8427, 0.5858, 0.8384], ["O", 0.9688, 0.4103, 0.7037], ["O", 0.7493, 0.2614, 0.8076], ["O", 0.9952, 0.0124, 0.9099], ["Ta", 0.8612, 0.403, 0.835], ["O", 0.3614, 0.8182, 0.5555], ["O", 0.7631, 0.0129, 0.9505], ["O", 0.88, 0.691, 0.5587], ["O", 0.7395, 0.726, 0.483], ["Ta", 0.6499, 0.8453, 0.7791], ["O", 0.877, 0.8888, 0.4488], ["O", 0.0225, 0.757, 0.9539], ["O", 0.8171, 0.7789, 0.6458], ["Ta", 0.4036, 0.2887, 0.8243], ["O", 0.5439, 0.9559, 0.5788], ["O", 0.3761, 0.6473, 0.634]]}, "definitions": "The barrier for holes is the channel's valence edge less the insulator's, and that for electrons is the insulator's conduction edge less the channel's. By our own rule, the glass's valence edge passes over one filled level for every 20 anions, which in oxides usually puts it 0.2 to 0.7 eV under the highest, and with nitrogen can put it further. Its conduction edge passes over up to as many empty levels that are spread over fewer than ten atoms.", "run_times": ["r²SCAN and HSE06 on the channel's crystal in our DFT code (8 atoms): 40 s on 16 vCPUs (AMD EPYC).", "melt, quench and vibrations of the glass with PET-MAD, 6 runs (100 atoms): 1,555 to 1,980 s each on 4 vCPUs (AMD EPYC).", "r²SCAN relaxation of the glass in our DFT code, 6 runs (100 atoms): 198 to 371 s each on 16 vCPUs (AMD EPYC, Intel Xeon).", "levels of the glass in our DFT code, once with HSE06 and twice with dielectric-dependent PBE0, 6 runs (100 atoms): 230 to 503 s each on 16 vCPUs (AMD EPYC, Intel Xeon).", "melt and quench of the insulator on the channel with PET-MAD, 10 runs (218 atoms): 597 to 1,626 s each on 16 vCPUs (AMD EPYC, Intel Xeon).", "r²SCAN relaxation of the stack in our DFT code, 10 runs (218 atoms): 167 to 745 s each on 16 vCPUs (AMD EPYC, Intel Xeon)."]}